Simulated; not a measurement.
{"formula": "Co2N", "space_group": "Pnnm", "property": "dilute substitutional solute", "of": {"solute": "Si"}, "method": {"name": "r²SCAN supercell, relaxed in a fixed cell and corrected for its strain", "program": "dft", "known_error": "In pure non-magnetic metals, plain r²SCAN missed 22 measured heats of solution by 0.13 eV on average and up to 0.5, 32 changes of volume by 0.6 Å³ and up to 3.8, with transition metals' the worst, and 18 bindings with a vacancy by 0.07 eV and up to 0.2, and all three heats at saturation were 0.3 to 0.7 eV too high; no compound was checked; no magnet was checked in this functional."}, "notes": ["One atom of Si took the place of one of Co or N in an antiferromagnetic supercell of 96 atoms that repeats every 10.3 Å, and the atoms were relaxed in the fixed cell. Each of two unlike sites was calculated.", "The remaining notes are on the crystal's structure and ground state.", "r²SCAN can give a metal moments that are too large, or that the real one lacks, and can choose the wrong order.", "r²SCAN puts the magnetic metals Cr, Fe and Co too low in energy beside many of their compounds, so this crystal's energy above the hull may be too high."], "caution": "Some of these results are doubtful; see the notes after them.", "values": {"replaces": "Co", "heat_of_solution_from_its_element_eV": 0.07, "chemical_potential_of_the_replaced_atom_for_that_heat_from_its_element_eV": 0.0, "heat_of_solution_at_saturation_eV": 3.07, "change_of_volume_Å3_per_solute_atom": 5.1}, "structure": {"cell": {"a": 4.297, "b": 4.575, "c": 2.796}, "sites": [["Co", "4g", 0.2603, 0.3274, 0], ["N", "2a", 0, 0, 0]], "relaxed_in": "r²SCAN", "starting_structure": "a measured one from the Crystallography Open Database"}, "ground_state": {"method": "r²SCAN", "program": "dft", "energy_above_hull_meV_per_atom": 197, "magnetic_order": "antiferromagnetic"}, "notes_on_the_results": {"notes": ["Its heat of solution on Co is 0.07 eV, counted from Si (space group Fd-3m). By these energies the host lies above a mixture of other phases, and so can't grow in equilibrium. The conditions that those would set stand in for its growth, with a chemical potential, counted from the element at 0 K, of 0.00 eV for Co. Those conditions are richer in its gas than 1 bar at 1000 K, so that limit isn't kept here. The heat would be 1.05 eV on N. At saturation the heat on Co is 3.07 eV, with chemical potentials, counted from the elements at 0 K, of −2.99 eV for Si and 0.00 eV for Co, in equilibrium with elemental Co and solid Si₃N₄ from the Materials Project. The higher the heat at saturation, the less dissolves. The host lies 192 meV per atom above its competing phases of other formulas, and is taken as level with them for the chemical potentials, which is a convention: setting them by the host and some of those phases could move a heat by many times that much.", "With the Si on Co, relaxing moves the nearest atoms: 3 N by 0.24 Å inwards on average. The Si ends 0.40 Å off the site, and as nearest neighbours has 3 N at 1.76 Å. By the cell's stress and the host's bulk modulus, each atom of Si would swell the crystal by 5.1 Å³, or 56% of a mean atom's volume. For the fixed cell's strain, 0.01 eV has been taken off its energy there. The Si itself has next to no moment. The cell has a net moment of 1.82 μB.", "On N the Si would change the volume by +11.0 Å³, and has 6 Co at 2.07 to 2.26 Å.", "No site between the atoms was calculated. Each cell was relaxed again after the Si had been pushed 0.3 Å off its place, so that no symmetry could hold it. That lowered the cell's energy by 0.06 eV for the lone Si on N, and the results above are for that form. A lower form may still have been missed. Zero-point motion and the entropy of vibrations are left out.", "The remaining notes are on the crystal's structure and ground state.", "In its magnetic order, a distortion shifts atoms by up to 0.01 Å, which is averaged out in the structure that is given."]}, "run_times": {"this_property": ["Choice of a supercell: 3 s on 16 vCPUs (AMD EPYC).", "r²SCAN single point, 3 runs (12 atoms, 1,536 k-points, spin-polarised): 24 to 26 s each on 16 vCPUs (AMD EPYC), summing to 76 s.", "r²SCAN single point, 3 runs (96 atoms, 192 k-points, spin-polarised): 15 to 19 min each on 32 vCPUs (Intel Xeon), summing to 51 min.", "r²SCAN relaxation in a fixed cell, 7 runs (96 atoms, 3×3×3 k-mesh, spin-polarised): from 6.8 min (5 steps) to 10 min (8 steps) on 16 vCPUs (AMD EPYC), summing to 60 min.", "Together these used 43 vCPU-hours.", "Its runs, timed or not, include those on the perfect crystal, but not any shared ones behind its elements' energies and its competing phases."]}}